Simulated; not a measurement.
{"formula": "Cr2S2ICl", "space_group": "Pmm2", "property": "relaxed structure and formation energy", "method": {"name": "r²SCAN+rVV10", "program": "dft", "known_error": "On layered crystals in our tests, it missed measured formation enthalpies by 0.08 eV per atom and volumes by 1.9% on average. Its competing phases and elements may have used any of our builds. Put on one zero, their energies agreed within 0.13 meV per atom in nine of ten, but about one magnetic run in fifty ended in another state."}, "notes": ["A learned potential took the relaxation's first steps, and DFT finished it. No distortion of lower symmetry was looked for, except any that an order of spins or orbitals brings, so the crystal may be unstable against one.", "The values with spin–orbit coupling rest on a further run, with no atom moved and the spins started along c. All the others leave it out.", "The hull is built from a list of measured and predicted phases of these elements, in the same method. Most of those were relaxed by a learned potential and then loosely by DFT, which in a few left the potential's cell as it was.", "In our tests the cohesive energies of 22 transition metals missed by 0.4 eV per atom on average, and a compound carries its elements' errors in proportion.", "A label such as Cr1 counts that element's sites, in the structure's order.", "Our list of phases has no other structure of this formula, so none was compared.", "Without a U, the gap in r²SCAN+rVV10 of a compound with moments on an open d shell can be several times too narrow.", "With spin–orbit coupling a gap in r²SCAN+rVV10 is usually too narrow, so it needn't be nearer the real one than the gap without.", "r²SCAN+rVV10 can choose the wrong magnetic order, or give one to a crystal that really has none."], "caution": "Some of these results are doubtful; see the notes after them.", "structure": {"cell": {"a": 3.562, "b": 4.737, "c": 8.099}, "sites": [["Cr", "1a", 0, 0, 0], ["Cr", "1d", 0.5, 0.5, 0.2487], ["S", "1b", 0, 0.5, 0.0509], ["S", "1c", 0.5, 0, 0.1986], ["I", "1b", 0, 0.5, 0.496], ["Cl", "1c", 0.5, 0, 0.8025]], "relaxed_in": "r²SCAN+rVV10", "before_relaxation": {"source": "a calculated one, made by putting other elements into a structure from the Materials Project or the Crystallography Open Database and relaxing it with the learned potential PET-OMat", "space_group": "Pmm2", "cell": {"a": 3.575, "b": 4.748, "c": 8.818}, "sites": [["Cr", "1a", 0, 0, 0], ["Cr", "1d", 0.5, 0.5, 0.2303], ["S", "1b", 0, 0.5, 0.0504], ["S", "1c", 0.5, 0, 0.1807], ["I", "1b", 0, 0.5, 0.459], ["Cl", "1c", 0.5, 0, 0.8163]]}}, "values": {"formation_energy_eV_per_atom": -1.07, "energy_above_hull_meV_per_atom": 16, "cohesive_energy_eV_per_atom": 3.81, "band_gap_eV": 0.81, "gap_is_direct": false, "least_direct_gap_eV": 0.83, "density_g_per_cm3": 4.02, "volume_Å3_per_atom": 22.78, "magnetic_order": "ferromagnetic", "kind_of_order_is_decided_in_this_method": false, "net_moment_μB_per_formula_unit": 6.0, "formation_energy_with_spin_orbit_eV_per_atom": -1.066, "band_gap_with_spin_orbit_eV": 0.71, "dimensions_of_bonding": 2, "is_polar": true, "nearest_neighbours_Å": {"Cr–Cl": 2.39, "Cr–S": 2.4, "Cr–I": 2.68}, "neighbours": {"Cr1": "2 Cl at 2.39 Å and 4 S at 2.40 Å [CrCl₂S₄ octahedron, angles 83 to 97°]", "Cr2": "4 S at 2.40 Å and 2 I at 2.68 Å [CrS₄I₂ octahedron, angles 83 to 97°]", "S1": "4 Cr at 2.40 Å", "S2": "4 Cr at 2.40 Å", "I": "2 Cr at 2.68 Å (83° apart)", "Cl": "2 Cr at 2.39 Å (96° apart)"}, "shortest_distances_of_other_pairs_Å": {"Cr–Cr": 3.56}, "lowest_mixture_of_other_formulas": [{"formula": "Cr2S3", "space_group": "R-3", "share_of_atoms": 0.556, "formation_energy_eV_per_atom": -1.059, "structure_is_from": "the Materials Project"}, {"formula": "CrCl3", "space_group": "R-3", "share_of_atoms": 0.222, "formation_energy_eV_per_atom": -1.594, "structure_is_from": "the Materials Project"}, {"formula": "CrI3", "space_group": "P3_112", "share_of_atoms": 0.222, "formation_energy_eV_per_atom": -0.644, "structure_is_from": "the Materials Project"}], "energy_above_that_mixture_meV_per_atom": 16}, "notes_on_the_results": {"notes": ["Through its 4 S and 2 Cl, Cr1 shares edges with 6 Cr, and corners with 2 Cr (Cr–S–Cr 160°). Through its 4 S and 2 I, Cr2 shares edges with 6 Cr, and corners with 2 Cr (Cr–S–Cr 161°).", "The strongest bonds, judged by their lengths, form layers, and the shortest contact between those is I–Cl at 3.87 Å.", "The formation energy is relative to antiferromagnetic bcc Cr, orthorhombic S₈, solid I₂ and Cl₂ molecules.", "The magnetic order is undecided, since the lowest states are too close to rank with confidence.", "The band gap is indirect, from the zone-boundary point k = (0, 0, 0.5) to the zone-boundary point k = (0.5, 0, 0). Both edges of the gap belong to the majority spin. The least direct gap within one spin lies at the zone-boundary point k = (0, 0, 0.5). Here k is in the reciprocal axes of the conventional cell."]}, "run_times": {"relaxation_and_ground_state": ["r²SCAN+rVV10 single point, 14 runs: from 15 s (6 atoms, 126 k-points, light settings) to 39 s (12 atoms, 70 k-points, spin-polarised, light settings) on 4 vCPUs (Intel Xeon), summing to 5.6 min.", "r²SCAN+rVV10 single point, 8 runs (spin-polarised, light settings): from 6 s (12 atoms, 144 k-points) to 26 s (12 atoms, 168 k-points) on 16 vCPUs, summing to 1.7 min.", "r²SCAN+rVV10 relaxation, 7 runs (spin-polarised): from 8 s (12 atoms, 144 k-points, 2 steps) to 30 s (12 atoms, 60 k-points, 7 steps) on 16 vCPUs, summing to 2.2 min.", "r²SCAN+rVV10 single point with band energies (6 atoms, 288 k-points, bands at 172 k-points, spin-polarised): 15 s on 16 vCPUs (Intel Xeon).", "r²SCAN+rVV10 single point with band energies, 3 runs (6 atoms, spin-polarised): from 18 s (80 k-points, bands at 19 k-points) to 37 s (288 k-points, bands at 21 k-points) on 4 vCPUs (Intel Xeon), summing to 86 s.", "r²SCAN+rVV10+SOC single point with band energies, 2 runs (6 atoms, 80 k-points): 11 s (bands at 19 k-points) and 17 s (with a search for the band edges over many further k-points) on 16 vCPUs (Intel Xeon).", "Together these used 1.7 vCPU-hours."]}}